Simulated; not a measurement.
{"formula": "C17H14O2", "space_group": "Cc", "property": "orbital make-up of the electronic states", "method": {"name": "r²SCAN+rVV10, with Löwdin's projections of the states", "program": "our DFT code", "known_error": "In our tests on 61 crystals, our DFT code and VASP agreed within 0.05 eV on a centre and 1 point on a share nine times in ten, but another choice of orbitals often changes a share by 10 to 60% of itself, and typically moves a centre by 0.1 eV, or by 0.3 for an early metal's d and 0.7 for a metal's p."}, "notes": ["Our DFT code projects the states on free atoms' orbitals, made orthogonal by Löwdin's method, and our own script averages over energy, so counts and shares are approximate.", "A shell's centre is the mean energy of the middle 80% of its filled states, over all its element's atoms, and its marks are the means around their 10% and 90% points. Its count includes its share of the bonds, so a formally empty shell has one too.", "Energies are from the valence-band top, and states are counted down to −12 eV. A shell may have gaps between its marks, so its centre is a mean and needn't be a level. Weight in a distant band can pull a mark far out, and the centre too.", "The shares of the highest filled and the lowest empty state are means over any states that are degenerate with them. Those within 0.3 eV can differ, since a flatter band nearby can outweigh that state.", "The rest of the states lies in shells that aren't named, such as most elements' outer s, or in no orbital, as between the atoms.", "The remaining notes are on the crystal's structure and ground state.", "In a crystal of molecules, the gap in r²SCAN+rVV10 was typically 35 to 45% narrower than by G₀W₀ in our tests."], "caution": "Some of these results are doubtful; see the notes after them.", "structure": {"cell": {"a": 29.754, "b": 5.649, "c": 7.197, "beta": 92.69}, "sites": [["C", "4a", 0, 0.0042, 0], ["C", "4a", 0.0341, 0.1836, 0.9886], ["C", "4a", 0.0777, 0.1444, 0.0573], ["C", "4a", 0.1099, 0.3305, 0.0565], ["C", "4a", 0.157, 0.2896, 0.126], ["C", "4a", 0.1707, 0.0832, 0.2198], ["C", "4a", 0.1888, 0.4655, 0.094], ["C", "4a", 0.2154, 0.0542, 0.2812], ["C", "4a", 0.2334, 0.4351, 0.1535], ["C", "4a", 0.2468, 0.2298, 0.2476], ["C", "4a", 0.3389, 0.3109, 0.9334], ["C", "4a", 0.3447, 0.0918, 0.0195], ["C", "4a", 0.3759, 0.4537, 0.9055], ["C", "4a", 0.3877, 0.0153, 0.0749], ["C", "4a", 0.4195, 0.3806, 0.9639], ["C", "4a", 0.4248, 0.1566, 0.0467], ["C", "4a", 0.4567, 0.4577, 0.4439], ["H", "4a", 0.011, 0.1614, 0.5633], ["H", "4a", 0.0512, 0.4901, 0.928], ["H", "4a", 0.0863, 0.03, 0.6092], ["H", "4a", 0.1467, 0.055, 0.7473], ["H", "4a", 0.1779, 0.3757, 0.5206], ["H", "4a", 0.2254, 0.1053, 0.8561], ["H", "4a", 0.2577, 0.4278, 0.6258], ["H", "4a", 0.2817, 0.2068, 0.2941], ["H", "4a", 0.3054, 0.3707, 0.8893], ["H", "4a", 0.3158, -0.019, 0.0448], ["H", "4a", 0.3716, 0.3752, 0.3385], ["H", "4a", 0.3923, 0.155, 0.6421], ["H", "4a", 0.4482, 0.2869, 0.3829], ["H", "4a", 0.458, 0.0934, 0.0906], ["O", "4a", 0.0223, 0.3902, 0.9137], ["O", "4a", 0.0993, 0.4668, 0.4939]], "relaxed_in": "r²SCAN+rVV10", "starting_structure": "a measured one from the Crystallography Open Database"}, "values": {"filled_shells": {"C 2p": {"electrons_per_atom": 2.8, "centre_eV": -4.93, "lower_mark_eV": -9.7, "upper_mark_eV": -1.2}, "H 1s": {"electrons_per_atom": 0.7, "centre_eV": -6.06, "lower_mark_eV": -10.0, "upper_mark_eV": -3.2}, "O 2p": {"electrons_per_atom": 4.7, "centre_eV": -4.15, "lower_mark_eV": -8.5, "upper_mark_eV": -0.9}}, "shares_within_0.3_eV_of_the_valence_band_top_percent": {"C 2p": 86, "O 2p": 13, "the rest": 1}, "shares_within_0.3_eV_of_the_conduction_band_bottom_percent": {"C 2p": 82, "O 2p": 15, "the rest": 3}, "shares_of_the_highest_filled_state_percent": {"C 2p": 86, "O 2p": 13, "the rest": 1}, "shares_of_the_lowest_empty_state_percent": {"C 2p": 84, "O 2p": 13, "the rest": 3}}, "ground_state": {"method": "r²SCAN+rVV10", "program": "our DFT code", "energy_above_hull_meV_per_atom": 186, "magnetic_order": "none"}, "notes_on_the_results": {"notes": ["What a shell has below the lowest energy that is counted, as in the 2s bands of N, O and F, is left out, so its count can be short. That limit may run through a band here, so the marks and centres of H 1s may depend on it.", "The remaining notes are on the crystal's structure and ground state.", "Its volume ends 6% smaller than in the measured structure from which it began. The calculation leaves out thermal and zero-point expansion."]}, "run_times": {"this_property": ["Our DFT code, r²SCAN+rVV10 single point with density of states (66 atoms, 100 k-points, 800-point k-mesh for the density of states): 11 min on 16 vCPUs (Intel Xeon)."]}}